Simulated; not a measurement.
{"formula": "C15H12Cl2N2", "space_group": "P-1", "property": "refractive index and optical absorption", "method": {"name": "r²SCAN+rVV10 by independent particles, moved to HSE06's gap, without excitons, local fields, phonons or spin–orbit coupling", "program": "dft", "known_error": "In our tests on three crystals of molecules or rare-gas atoms the refractive index was 6 to 9% too high, partly because their relaxed cells are denser than the measured ones."}, "notes": ["Local fields, which are strong in a molecule or a molecular ion, would lower the index most along its bonds, and can halve the birefringence.", "The onsets rest on HSE06's gap, which is too narrow in such crystals, and leave out excitons, which lower a real edge and so take back much of that error, or reverse it. In our two tests, that gap lay 0.3 and 0.4 eV above the measured edge of absorption.", "Coordinates of k are in the reciprocal axes of the conventional cell.", "The remaining notes are on the crystal's structure and ground state.", "In a crystal of molecules, the gap in r²SCAN+rVV10 was typically 35 to 45% narrower than by G₀W₀ in our tests."], "values": {"refractive_index_at_long_wavelengths": 1.8, "electronic_permittivity": 3.22, "refractive_index_at_589_nm": 1.84, "refractive_index_at_589_nm_by_polarisation": {"at 44° from b": 1.78, "at 4° from c": 1.84, "at 39° from a": 1.9}, "birefringence_at_long_wavelengths": 0.107, "birefringence_at_589_nm": 0.118, "abbe_number": 24, "onset_of_direct_absorption_at_1_per_μm_eV": 4.16, "onset_above_band_gap_eV": 0.15, "onset_of_direct_absorption_at_10_per_μm_eV": 4.77, "direct_absorption_at_589_nm_per_μm": 0, "efficiency_of_an_ideal_solar_cell_0.5_μm_thick_by_direct_absorption_percent": 0.0}, "structure": {"cell": {"a": 6.19, "b": 10.031, "c": 10.618, "alpha": 83.29, "beta": 77.44, "gamma": 80.1}, "sites": [["C", "2i", 0.0192, 0.2986, 0.3819], ["C", "2i", 0.033, 0.0421, 0.7465], ["C", "2i", 0.0466, 0.1337, 0.8471], ["C", "2i", 0.0416, 0.185, 0.4686], ["C", "2i", 0.0609, 0.3202, 0.0213], ["C", "2i", 0.1324, 0.7354, 0.9726], ["C", "2i", 0.1411, 0.8286, 0.0574], ["C", "2i", 0.1567, 0.3962, 0.3751], ["C", "2i", 0.1953, 0.1692, 0.55], ["C", "2i", 0.243, 0.1883, 0.8405], ["C", "2i", 0.2477, 0.2811, 0.9278], ["C", "2i", 0.3096, 0.3824, 0.4551], ["C", "2i", 0.3272, 0.2707, 0.5453], ["C", "2i", 0.4263, 0.0335, 0.6828], ["C", "2i", 0.4759, 0.2646, 0.6422], ["H", "2i", 0.0376, 0.9365, 0.7875], ["H", "2i", 0.0613, 0.8932, 0.5285], ["H", "2i", 0.0645, 0.3935, 0.0877], ["H", "2i", 0.102, 0.6895, 0.68], ["H", "2i", 0.1263, 0.9279, 0.2851], ["H", "2i", 0.295, 0.8684, 0.0533], ["H", "2i", 0.3473, 0.7485, 0.4055], ["H", "2i", 0.3996, 0.3241, 0.921], ["H", "2i", 0.4106, 0.4617, 0.4495], ["H", "2i", 0.4325, 0.9444, 0.7521], ["H", "2i", 0.4411, 0.3603, 0.6876], ["H", "2i", 0.4305, 0.9807, 0.3976], ["N", "2i", 0.2193, 0.0483, 0.6342], ["N", "2i", 0.4385, 0.1539, 0.7443], ["Cl", "2i", 0.1344, 0.5398, 0.2672], ["Cl", "2i", 0.371, 0.6823, 0.8579]], "relaxed_in": "r²SCAN+rVV10", "starting_structure": "a measured one from the Crystallography Open Database"}, "ground_state": {"method": "r²SCAN+rVV10", "program": "dft", "energy_above_hull_meV_per_atom": 295, "magnetic_order": "none"}, "notes_on_the_results": {"notes": ["Every transition is moved up by 0.92 eV, which makes the least direct gap 4.09 eV, as in HSE06. The band gap in HSE06 is 4.01 eV, and without phonons nothing is absorbed between the two.", "The transition across r²SCAN+rVV10's least direct gap, at a point near k = (0.29, −0.12, 0.01), is weak: its Kane energy 2|p|²/m is 0.02 eV, as a mean over polarisations. The first transition at that point whose mean Kane energy is 1 eV or more lies 1.15 eV higher.", "Some polarisation reaches 1 per μm at 4.13 eV, and at 4.49 eV all of them do, a spread of 0.36 eV. The first polarisation lies at 46° from a and the last at 46° from a, 71° apart.", "Up to 11 eV, the mean ε₂, smoothed by 0.1 eV, has peaks of 3.3 at 5.6 eV, 4.7 at 6.3 eV and 0.83 at 7.3 eV."]}, "run_times": {"this_property": ["HSE06 single point with band energies (62 atoms, 12 k-points, bands at 8 k-points): 63 s on 32 vCPUs (Intel Xeon).", "r²SCAN+rVV10 single point with independent-particle optics (62 atoms, 32 k-points, 248 bands, k·p interpolation between the k-points): 80 s on 16 vCPUs (Intel Xeon).", "r²SCAN+rVV10 single point with independent-particle optics (62 atoms, 32 k-points, 1 k-point for the optics, 88 empty bands): 38 s on 16 vCPUs (Intel Xeon).", "Together these used 65 vCPU-minutes."]}}